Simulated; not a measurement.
{"formula": "ScAu2In", "space_group": "Fm-3m", "property": "phonon-limited electrical resistivity", "method": {"name": "An attempt at harmonic phonons and their coupling to the electrons by linear response in PBEsol, with spin–orbit coupling", "program": "dft", "known_error": "In our tests on 16 heavy metals it gave 0.6 to 1.3 times the measured resistivities, and typically 0.85 times."}, "notes": ["The second relaxation has no spin–orbit coupling.", "It's in PBEsol since we don't run r²SCAN's linear response with spin–orbit coupling."], "structure": {"cell": {"a": 6.738}, "sites": [["Sc", "4a", 0, 0, 0], ["Au", "8c", 0.25, 0.25, 0.25], ["In", "4b", 0.5, 0.5, 0.5]], "relaxed_in": "r²SCAN", "starting_structure": "a measured one from the Crystallography Open Database"}, "values": {"resistivity_300K_microohm_cm": null}, "ground_state": {"method": "r²SCAN", "program": "dft", "energy_above_hull_meV_per_atom": 17, "magnetic_order": "none"}, "notes_on_the_results": {"notes": ["No value is given. In PBEsol it has an imaginary harmonic phonon, of 1.1i meV at q = (1, 0, 0) in the reciprocal axes of the cell that is given, which is small enough to be an error of the meshes or the functional. Over the two modes of that frequency, Au has 66% of the atoms' mean square displacement, In 23% and Sc 11%. Of the mean square motion between Au and its nearest neighbours (Sc and In), 2% is along the bonds and the rest across them. There were 2 runs, in which the phonons' mesh, the k-points and the Fermi surface's mesh stood for supercells of the following widths. At 12, 35 and 116 Å, a calculated phonon was imaginary, at 1.7i meV. At 12, 46 and 116 Å, a calculated phonon was imaginary, at 1.1i meV. For the linear response, the crystal was first relaxed again in PBEsol, where its volume is 2.3% smaller."]}, "run_times": {"this_property": ["PBEsol single point (4 atoms, 5×5×5 k-mesh): 4 s on 4 vCPUs (Intel Xeon).", "PBEsol relaxation, 2 runs (4 atoms, 4 steps): 9 s (8×8×8 k-mesh) and 17 s (14×14×14 k-mesh) on 4 vCPUs (Intel Xeon).", "PBEsol+SOC DFPT electron–phonon coupling with its ground state, Boltzmann resistivity and Eliashberg equations, completed despite an imaginary phonon, 2 runs (4 atoms, 16-point q-mesh, 16,000-point fine k- and q-mesh): 35 min (1,024 k-points) and 52 min (432 k-points) on 60 vCPUs (Intel Xeon).", "Together these used 87 vCPU-hours."]}}